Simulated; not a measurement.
{"material": "P4/mmm CoPt(100) on Pbam Y₄C₅(110)", "family": "joints between two conductors", "design": {"substrate": "Y4C5", "film": "CoPt", "fit": 1}, "method": "One abrupt interface between two stoichiometric slabs in vacuum, at 0 K, with the film strained to the substrate. Indices are on the axes of each space group's standard setting. Each crystal was relaxed beforehand in r²SCAN+rVV10 in VASP. The learned potential PET-MAD ranked its faces and endings, and with D3 chose the arrangement, and but for magnetic metals and some other magnets set the film's thinning and inner displacements and each slab's far face, which DFT holds as they are. r²SCAN+rVV10 in our DFT code (PAW, 480 eV, dipole correction) relaxed up to 6 Å on each side of the interface, and the same atoms of each slab alone, for up to three pairs of endings. The values are those of the pair with the highest work of separation less the cost of its two cuts, which is the potential's less what the bare slabs gain in DFT.", "check_against_measurements": {"summary": "The works were compared with published values for 30 pairs. The 6 pairs of solid elements, whose values rest on estimated surface energies, were 0.27 J/m² off (root mean square), but the 24 of a metal on a carbide, nitride or boride, mostly measured as liquid drops and then raised by 28% (the median by which the solid metals' calculated surface energies exceed their liquids' measured surface tensions), were 1.3 J/m² too high on average, and their differences hardly beat predicting none (1.15 against 1.26 J/m²). The work functions of 41 faces, nearly all of elements, were 0.31 eV off, and 0.11 eV too low on average. Works between other compounds, and the distance, are unchecked. About a fifth of the library was added after this comparison: most of its magnets, ordered alloys and semimetals, every crystal of over 24 atoms, and those with Pr, Nd or a noble gas.", "properties": {"work of separation": {"bar": "missed, with an error in a change of 1.18 J/m², against a bar of 0.45 and 1.44 for predicting no change", "least_change_taken_as_resolved": "1.45 J/m²"}, "contact potential": {"bar": "missed, with an error in a change of 0.41 eV, against a bar of 0.30 and 0.82 for predicting no change", "least_change_taken_as_resolved": "0.45 eV"}}}, "warnings": ["Nothing tests how far the two crystals would react in time, or whether this interface could be grown. Other faces, endings or oxygen contents can give very different values."], "substrate": {"formula": "Y4C5", "space_group": "Pbam", "lattice_lengths_A": [6.567, 11.939, 3.661], "face": "(110)", "cells_in_the_ending": 1, "outer_planes_before_relaxing": "C, C at 0.4 Å, Y₂ at 0.8 Å, YC at 1.3 Å", "on_the_relaxed_bare_face": "each element's outermost atom lies at a depth of 0.0 Å for C and 0.6 Å for Y", "bare_work_function_eV": 3.64}, "film": {"formula": "CoPt", "space_group": "P4/mmm", "lattice_lengths_A": [2.672, 2.672, 3.711], "face": "(100)", "cells_in_the_ending": 1, "outer_planes_before_relaxing": "Pt, Co at 1.3 Å, Pt at 2.7 Å", "on_the_relaxed_bare_face": "each element's outermost atom lies at a depth of 0.0 Å for Pt and 1.3 Å for Co", "note": "The lattice lengths are the unstrained crystal's, and the bare levels the strained film's.", "bare_work_function_eV": 4.7}, "fit": "5 cells of CoPt(100) on 1 of Y₄C₅(110), with [001] along [001], in 49.9 Å² and 86 atoms; the film is strained by +2.0% and −1.3% in the plane and −0.4% along its normal", "values": {"work_of_separation_J_per_m2": 3.14, "shortest_distance_across_A": 2.14, "contact_potential_eV": 1.06}, "standard_errors": {}, "definitions": {"work_of_separation_J_per_m2": "The energy to part the interface into two relaxed slabs, with the film still strained.", "shortest_distance_across_A": "The shortest distance between an atom of the substrate and one of the film.", "contact_potential_eV": "The film's work function less the substrate's, on the bare faces that join."}, "search": ["the learned potential PET-MAD, with D3's dispersion, relaxed 32 placings of 2 pairs of endings, and has a work of separation of 3.47 J/m² for this one", "Y₄C₅ ends, before relaxing and in one cell of its face, in C, C at 0.4 Å, Y₂ at 0.8 Å, YC at 1.3 Å", "CoPt ends, before relaxing and in one cell of its face, in Pt, Co at 1.3 Å, Pt at 2.7 Å", "CoPt's (100) is (110) on the fcc-like axes that are often used for it", "the potential has no spin, and was given Ni in place of Co", "in the search, ferromagnetic CoPt kept its bulk's structure throughout"], "other_endings": ["in the same DFT with CoPt ending in Co, Pt at 1.3 Å, Co at 2.7 Å, which ranks 0.50 J/m² behind: contact potential +0.83 eV and work of separation 2.43 J/m², with a bare work function of 4.47 eV for CoPt and Co–C nearest across (its joined cell's furthest atom, of C, moved 1.06 Å)"], "bonding": "shortest distance across 2.14 Å (Pt–C, the film's atom first); contacts within 1.17 times their covalent radii and 0.7 Å of both atoms' shortest: Pt–C 8.0 per nm² at 2.14–2.20 Å, Pt–Y 12.0 per nm² at 2.61–3.17 Å, Co–Y 4.0 per nm² at 3.31–3.57 Å", "structure": {"cell_A": [[3.661, 0.0, 0.0], [0.0, 13.626, 0.0], [0.0, 0.0, 38.4]], "symbols": "C C Y Y C Y C Y C C Y C Y C Y Y C C C C Y Y C Y C Y C C Y C Y C Y Y C C Co Pt Co Pt Co Pt Co Pt Co Pt Co Pt Co Pt Co Pt Co Pt Co Pt Co Pt Co Pt Co Pt Co Pt Co Pt Co Pt Co Pt Co Pt Co Pt Co Pt Co Pt Co Pt Co Pt Co Pt Co Pt", "substrate_atoms": 36, "positions_from_the_learned_potential_A": [[1.84, 6.71, 7.42], [1.83, 7.98, 7.36], [0.0, 1.35, 7.93], [1.83, 10.4, 8.01], [1.83, 12.79, 8.39], [1.83, 4.43, 8.42], [1.83, 0.32, 9.07], [0.0, 7.58, 9.06], [3.66, 3.15, 9.51], [0.0, 9.98, 9.55], [0.0, 12.4, 10.15], [1.83, 6.05, 10.14], [1.83, 1.98, 10.77], [1.83, 7.08, 10.99], [1.83, 9.64, 11.28], [3.66, 4.89, 11.36], [1.83, 11.99, 11.78], [1.83, 13.28, 12.12], [1.83, 3.61, 12.76], [1.83, 4.88, 13.16], [0.0, 11.83, 13.66], [1.84, 7.26, 13.77], [1.84, 9.81, 14.07], [1.8, 1.13, 14.08], [1.84, 10.7, 15.04], [3.65, 4.58, 14.78], [3.64, 13.6, 15.24], [0.01, 6.95, 15.34], [0.02, 9.23, 16.2], [1.78, 2.94, 15.7], [1.84, 12.41, 16.82], [1.82, 4.03, 16.39], [1.87, 6.44, 17.16], [3.6, 1.78, 16.79], [1.88, 8.86, 17.97], [1.9, 10.22, 18.25], [1.9, 1.41, 31.04], [0.07, 2.77, 29.71], [1.9, 1.41, 28.38], [0.07, 2.77, 27.04], [1.9, 1.41, 25.71], [0.07, 2.77, 24.38], [1.9, 1.41, 23.05], [0.07, 2.77, 21.72], [1.9, 1.41, 20.39], [0.07, 2.77, 19.06], [1.9, 4.13, 31.04], [0.07, 5.49, 29.71], [1.9, 4.13, 28.38], [0.07, 5.49, 27.04], [1.9, 4.13, 25.71], [0.07, 5.49, 24.38], [1.9, 4.13, 23.05], [0.07, 5.49, 21.72], [1.9, 4.13, 20.39], [0.07, 5.49, 19.06], [1.9, 6.86, 31.04], [0.07, 8.22, 29.71], [1.9, 6.86, 28.38], [0.07, 8.22, 27.04], [1.9, 6.86, 25.71], [0.07, 8.22, 24.38], [1.9, 6.86, 23.05], [0.07, 8.22, 21.72], [1.9, 6.86, 20.39], [0.07, 8.22, 19.06], [1.9, 9.58, 31.04], [0.07, 10.94, 29.71], [1.9, 9.58, 28.38], [0.07, 10.94, 27.04], [1.9, 9.58, 25.71], [0.07, 10.94, 24.38], [1.9, 9.58, 23.05], [0.07, 10.94, 21.72], [1.9, 9.58, 20.39], [0.07, 10.94, 19.06], [1.9, 12.31, 31.04], [0.07, 0.04, 29.71], [1.9, 12.31, 28.38], [0.07, 0.04, 27.04], [1.9, 12.31, 25.71], [0.07, 0.04, 24.38], [1.9, 12.31, 23.05], [0.07, 0.04, 21.72], [1.9, 12.31, 20.39], [0.07, 0.04, 19.06]], "relaxed_positions_A": [[1.84, 6.71, 7.42], [1.83, 7.98, 7.36], [0.0, 1.35, 7.93], [1.83, 10.4, 8.01], [1.83, 12.79, 8.39], [1.83, 4.43, 8.42], [1.83, 0.32, 9.07], [0.0, 7.58, 9.06], [3.66, 3.15, 9.51], [0.0, 9.98, 9.55], [0.0, 12.4, 10.15], [1.83, 6.05, 10.14], [1.83, 1.98, 10.77], [1.83, 7.08, 10.99], [1.83, 9.64, 11.28], [3.66, 4.89, 11.36], [1.83, 11.99, 11.78], [1.83, 13.28, 12.12], [1.83, 3.6, 12.76], [1.83, 4.85, 13.18], [0.01, 11.85, 13.67], [1.85, 7.23, 13.77], [1.84, 9.77, 14.05], [1.83, 1.18, 14.1], [1.84, 10.71, 14.98], [3.67, 4.54, 14.8], [3.66, 13.66, 15.25], [0.02, 6.9, 15.34], [0.03, 9.23, 16.15], [1.82, 2.91, 15.79], [1.85, 12.42, 16.76], [1.84, 4.03, 16.45], [1.86, 6.41, 17.15], [3.65, 1.78, 16.9], [1.87, 8.79, 17.93], [1.87, 10.18, 17.97], [1.89, 1.4, 31.12], [0.06, 2.76, 29.79], [1.89, 1.4, 28.46], [0.06, 2.76, 27.13], [1.89, 1.4, 25.79], [0.06, 2.76, 24.46], [1.89, 1.37, 23.15], [0.06, 2.72, 21.88], [1.89, 1.36, 20.43], [0.07, 2.83, 19.29], [1.89, 4.13, 31.12], [0.06, 5.49, 29.79], [1.89, 4.13, 28.46], [0.06, 5.49, 27.13], [1.89, 4.13, 25.79], [0.06, 5.49, 24.46], [1.89, 4.14, 23.13], [0.06, 5.52, 21.81], [1.89, 4.15, 20.56], [0.05, 5.4, 19.13], [1.89, 6.85, 31.12], [0.06, 8.21, 29.79], [1.89, 6.85, 28.46], [0.06, 8.21, 27.13], [1.89, 6.85, 25.79], [0.06, 8.21, 24.46], [1.89, 6.87, 23.12], [0.06, 8.23, 21.76], [1.88, 6.86, 20.43], [0.04, 8.16, 18.98], [1.89, 9.58, 31.12], [0.06, 10.94, 29.79], [1.89, 9.58, 28.46], [0.06, 10.94, 27.13], [1.89, 9.58, 25.79], [0.06, 10.94, 24.46], [1.89, 9.58, 23.09], [0.06, 10.95, 21.7], [1.88, 9.57, 20.45], [0.04, 10.9, 18.81], [1.89, 12.3, 31.12], [0.06, 0.04, 29.79], [1.89, 12.3, 28.46], [0.06, 0.04, 27.13], [1.89, 12.3, 25.79], [0.06, 0.04, 24.46], [1.89, 12.29, 23.07], [0.06, 0.02, 21.78], [1.89, 12.27, 20.33], [0.06, -0.0, 19.03]], "largest_force_eV_per_A": 0.029}, "run_times": ["structure search with the learned potential PET-MAD and D3 (86 atoms): 202 s on 16 vCPUs (AMD EPYC).", "r²SCAN+rVV10 relaxation of a slab in our DFT code, 5 runs (36 to 86 atoms): 67 to 2,949 s each on 16 vCPUs (AMD EPYC, Intel Xeon).", "r²SCAN+rVV10 single point of a slab in our DFT code, 2 runs (86 atoms): 1,126 to 1,206 s each on 60 vCPUs (Intel Xeon).", "r²SCAN+rVV10 single point of a slab in our DFT code, 3 runs (36 to 50 atoms): 32 to 113 s each on 16 vCPUs (AMD EPYC)."]}